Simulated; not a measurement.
{"formula": "(NH4)2In2B2P4O16(OH)2", "space_group": "P-1", "property": "Bader charges", "method": {"name": "r²SCAN, with Bader's analysis of the density", "program": "our DFT code", "known_error": "In our tests on over 100 crystals, our DFT code's and VASP's mean charges of an element differed by 0.01 e in the median, and by about 0.3 e at most, in perchlorates, where our DFT code's match a calculation with all the electrons."}, "notes": ["Sites are numbered by element in the order of the structure's list, and are given only where an element's atoms differ by 0.05 e or more.", "A Bader charge is not an oxidation state: in a salt it's usually smaller, and in an alloy it also counts how the atoms share the space.", "Our own script averages the atoms' charges, and gives any maximum of the density on a bond between two like atoms of a non-metal or metalloid to those atoms.", "The remaining notes are on the crystal's structure and ground state.", "The gap in r²SCAN is typically 20 to 30% too narrow, by our tests."], "structure": {"cell": {"a": 5.313, "b": 8.48, "c": 8.444, "alpha": 87.18, "beta": 80.7, "gamma": 86.42}, "sites": [["N", "2i", 0.2165, 0.3447, 0.1088], ["H", "2i", 0.1052, 0.8806, 0.5324], ["H", "2i", 0.0688, 0.2829, 0.0814], ["H", "2i", 0.1463, 0.4517, 0.1544], ["H", "2i", 0.3447, 0.3624, 0.0057], ["H", "2i", 0.3058, 0.282, 0.193], ["In", "2i", 0.2218, 0.8181, 0.21], ["B", "2i", 0.3934, 0.7244, 0.5675], ["P", "2i", 0.2819, 0.932, 0.8109], ["P", "2i", 0.301, 0.4165, 0.6892], ["O", "2i", 0.044, 0.985, 0.7348], ["O", "2i", 0.0499, 0.3603, 0.7791], ["O", "2i", 0.2294, 0.8128, 0.4662], ["O", "2i", 0.2018, 0.8233, 0.9593], ["O", "2i", 0.2478, 0.5955, 0.6542], ["O", "2i", 0.3688, 0.3327, 0.5273], ["O", "2i", 0.4288, 0.0683, 0.8481], ["O", "2i", 0.4643, 0.8296, 0.6846], ["O", "2i", 0.4819, 0.6083, 0.212]], "relaxed_in": "r²SCAN", "starting_structure": "a measured one from the Crystallography Open Database"}, "values": {"mean_charges_e": {"N": -1.18, "H": 0.53, "In": 2.14, "B": 2.46, "P": 3.9, "O": -1.54}, "charges_of_unlike_sites_e": {"H1": 0.63, "H2": 0.52, "H3": 0.51, "H4": 0.49, "H5": 0.5, "O1": -1.52, "O2": -1.53, "O3": -1.4, "O4": -1.52, "O5": -1.62, "O6": -1.62, "O7": -1.53, "O8": -1.6, "O9": -1.53}, "mean_basin_volumes_Å3": {"N": 15.2, "H": 2.4, "In": 11.4, "B": 1.1, "P": 2.8, "O": 15.7}}, "ground_state": {"method": "r²SCAN", "program": "our DFT code", "energy_above_hull_meV_per_atom": 0, "magnetic_order": "none"}, "run_times": {"this_property": ["Our DFT code, r²SCAN single point with Bader charges (38 atoms, 112 k-points): 30 s on 16 vCPUs (AMD EPYC)."]}}